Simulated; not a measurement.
{"formula": "Y4RhAl", "space_group": "F-43m", "property": "plasma frequency and Fermi velocity", "method": {"name": "r²SCAN", "program": "The DFT code and BoltzTraP2 26.3.1", "known_error": "In our tests on 28 metals, its plasma frequencies missed the measured ones by 13% in the median and were mostly too high, most of all in the magnets Fe and FeSn, at 1.7 and 2.6 times the measured."}, "notes": ["BoltzTraP2 interpolated the bands from 104 irreducible k-points. The sums over the Fermi surface are at 300 K, without spin–orbit coupling. The plasma frequency is Drude's, unscreened. All electrons are taken to have one mean free path λ, which isn't calculated. Correlations that make electrons heavier are left out."], "structure": {"cell": {"a": 13.52}, "sites": [["Y", "16e", 0.1015, 0.1015, 0.1015], ["Y", "24f", 0.3126, 0, 0], ["Y", "24g", 0.5574, 0.25, 0.25], ["Rh", "16e", 0.8921, 0.8921, 0.8921], ["Al", "16e", 0.3275, 0.3275, 0.3275]], "relaxed_in": "r²SCAN", "starting_structure": "a calculated one from the Materials Cloud three-dimensional crystals database, as copied in the data set Massive Atomic Diversity"}, "values": {"plasma_frequency_eV": 1.26, "rms_fermi_velocity_1e5_m_per_s": 1.69, "resistivity_times_mean_free_path_1e-16_ohm_m2": 57.7}, "ground_state": {"method": "r²SCAN", "program": "dft", "energy_above_hull_meV_per_atom": 0, "magnetic_order": "none"}, "run_times": {"this_property": ["r²SCAN single point with band energies, 7 runs (24 atoms, 4×4×4 k-mesh): from 11 s (bands at 10 k-points) to 2.1 min (bands at 320 k-points) on 16 vCPUs (AMD EPYC), summing to 8.1 min.", "BoltzTraP2, band interpolation and Boltzmann transport, 4 runs (24 atoms, 13 bands): from 3 s (10 irreducible k-points) to 4 s (104 irreducible k-points) on 4 vCPUs (AMD EPYC), summing to 13 s.", "Together these used 2.2 vCPU-hours."]}}